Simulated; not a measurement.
{"fragment": "SiH3SiHSiH3", "formula": "Si3H7", "covered_by": "Ti*, 24 in the cell, or 17.6 a nm²", "face": "C54-TiSi₂(111)", "about": "Part of a network of reactions for the thermal atomic layer deposition of TiSi2 on itself. The slab was cut from the crystal at rev-vdW-DF2's lattice (a = 4.805, b = 8.267, c = 8.541 Å), and is 6.9 Å thick, with its lowest 42% of atoms held and Si outermost. In rev-vdW-DF2 it had the lowest surface energy of 26 endings of 9 low-index faces that aren't polar, each in its smallest cell, at chemical potentials midway between those of the film's equilibria with its two neighbouring solids. In rev-vdW-DF2's tests of this slab with Cl, CO and an adatom, a finer k-mesh than the energies' moved an energy of adsorption by up to 0.01 eV (1.1%), a wider cell (where the site was the same) by 0.006 eV (0.5%), and more held layers by 0.04 eV (3.5%), where the percentages are of those energies' mean size. The film is taken to be this form of the crystal, though it may grow in another, or be amorphous.", "method": "Plane-wave PAW DFT in our DFT code. rev-vdW-DF2 made the structures and vibrations, from starts that learned potentials proposed, and r²SCAN+rVV10, optB88-vdW and RPBE are single points on those structures. optB88-vdW is close kin to rev-vdW-DF2, so their agreement shows little. RPBE has no dispersion, so it binds large fragments too weakly, to the slab and to each other. A star marks what is adsorbed. Energies are electronic, with no zero-point energy unless they say so. PET-MAD ran with D3 dispersion. The slab is Ti24Si48, with its lowest 30 atoms held, in a cell of 1.36 nm² by 27.5 Å, with a dipole correction. Its k-mesh is 2×2 shifted for structures and 3×3 for energies, which are extrapolated from a Gaussian smearing of 0.2 eV. Each energy had a search for lower electronic states. rev-vdW-DF2's also tested for a magnet, and the other methods have spin only where it found one. In a bond or a structure the slab's atoms are marked (s) and the layer's (l), and z is from the slab's highest atom under the layer alone. Atoms count as bonded within 1.22 times the sum of their covalent radii plus 0.1 Å, and hollows of different stacking aren't told apart. Wavenumbers are with the slab held still, so by the reduced mass the stretch of a bond to one of its atoms is too low, by up to about half where that atom is much the lighter. The layer is held still too, so the stretch of a heavy atom's bond to one of its light atoms can be several times too low. The layer serves as the surface. Its atoms stay near their places in the lowest arrangement found in which all touch the slab, and none of the slab's moves by over about 1.8 Å. Each energy is taken against that layer alone. Whatever the equation names is added to the whole layer. Whether such a layer would form, or last at a process's temperature, isn't tested here.", "the_layer_alone_in_rev-vdW-DF2": {"copies_by_their_bonds": {"Ti to 2 Si": 6, "Ti to 1 Si": 6, "Ti to 4 Si and 2 Ti": 6, "Ti to 3 Si and 1 Ti": 6}, "contacts_of_bonding_length_between_copies": {"Ti–Ti": 78}, "it_rebuilds_the_face": "It moves atoms of the slab by up to about 0.9 Å."}, "known_errors": ["Against 9 binding energies of H, O and small molecules on Ru, Rh and Ir, derived from measurements, the mean absolute error was 0.33 eV (29% of the mean size) in rev-vdW-DF2, 0.49 (43%) in r²SCAN+rVV10, 0.33 (29%) in optB88-vdW and 0.29 (25%) in RPBE. In rev-vdW-DF2, all of them were too strong. RPBE's error is mostly that of NH₃ and two alkanes, which it binds too weakly or not at all. In rev-vdW-DF2, 7 differences between them of over 0.2 eV (0.61 on average) were 25% off, and 100% had the right sign. So rev-vdW-DF2 missed our pass mark (0.2 eV and 25%, with differences under 50% off and 85% right in sign). Trends between faces are barely tested. No measured case had a halogen, a precursor or a large ligand, or was on Mo or a compound.", "That check is of clean faces. Among spectators only two values were checked, water's binding among O on Ru and CO's barrier to burning among O on Rh (with 0.44 of a layer, against the measured 0.5), and the mean absolute error was 0.18 eV (20% of the mean size) in rev-vdW-DF2, 0.33 (37%) in r²SCAN+rVV10, 0.18 (21%) in optB88-vdW and 0.27 (30%) in RPBE. These are too few for a pass.", "A lower arrangement may exist. A fragment that is no step's reactant has seldom had such a start.", "Of 161 random states and tops on covered faces, a search twice as long from another seed found one lower by over 0.1 eV for 29 (18%), by 1.12 eV at most, and only a higher one for 25. It found one for 1 of the 2 that had none.", "In 14 random cases with no spin in the narrower cells, VASP's r²SCAN+rVV10 gave the saddles' heights over their two ends within 0.008 eV of this program's on average (1.0% of their mean size), and 0.04 eV at worst."], "search": "The learned potential PET-MAD relaxed 112 starts, and then 64 changes to the lowest. Another learned potential relaxed the lowest again, with more starts. DFT relaxed 2 of the proposed structures.", "reaction": "3 SiH4(g) → SiH3SiHSiH3* + 2.5 H2(g)", "its_energy_eV": {"covered": {"rev-vdW-DF2": -2.73, "r²SCAN+rVV10": -2.86, "optB88-vdW": -2.6, "RPBE": -1.72, "range": "1.14 eV, 46% of their mean size (0.26 eV without RPBE)", "signs": "agree"}, "clean": {"rev-vdW-DF2": -0.74, "r²SCAN+rVV10": -0.67, "optB88-vdW": -0.7, "RPBE": 0.26}}, "rise_from_the_clean_face_eV": {"rev-vdW-DF2": -1.99, "r²SCAN+rVV10": -2.19, "optB88-vdW": -1.9, "RPBE": -1.97, "range": "0.29 eV, 14% of their mean size (0.29 eV without RPBE)", "signs": "agree"}, "in_rev-vdW-DF2": {"bonded": "Si to 1 Ti (×2); H to 1 Ti (×3); Si to 4 Ti", "bonded_on_the_clean_face": "Si to 1 Si and 1 Ti", "bonds_to_the_slab_Å": {"Si1–Ti(l)": [2.79], "H3–Ti(l)": [2.05], "Si5–Ti(l)": [2.55, 2.58, 2.68, 2.71], "H6–Ti(l)": [1.92], "Si7–Ti(l)": [2.75], "H9–Ti(l)": [2.02]}, "own_bonds_Å": {"Si1–H2": 1.49, "Si1–H3": 1.56, "Si1–H4": 1.5, "Si1–Si5": 2.37, "Si5–H6": 1.71, "Si5–Si7": 2.38, "Si7–H8": 1.5, "Si7–H9": 1.57, "Si7–H10": 1.5}, "bader_charge_e": -1.35, "bader_charges_e": {"Si1": 1.69, "Si5": -0.12, "Si7": 1.68}, "work_function_eV": {"the_layer_alone": 3.52, "with_it": 3.62}, "moment_of_the_cell_μB": {"the_layer_alone": 4.54, "with_it": 4.05}, "wavenumbers_cm-1": "45 53 91 149 162 193 197 223 241 383 409 424 435 533 572 583 756 786 873 882 935 1083 1114 1228 1633 1734 2116 2121 2134 2145", "structure_Å": "Si1 0.00 0.00 5.16; H2 -0.99 0.68 6.05; H3 0.73 1.16 4.41; H4 1.09 -0.59 6.00; Si5 -0.85 -1.50 3.54; H6 0.58 -2.42 3.57; Si7 -1.86 -2.99 5.10; H8 -2.83 -2.42 6.08; H9 -2.65 -4.09 4.29; H10 -0.84 -3.80 5.83; Ti(l) 0.19 0.73 2.48; Ti(l) 0.64 -2.44 1.65; Ti(l) -2.72 -3.16 2.49; Ti(l) -1.51 -1.02 1.12"}, "doubts": ["Some of these results are doubtful; see the notes after them."], "notes_on_the_results": {"doubts": ["SiH3SiHSiH3* has a moment in r²SCAN+rVV10 that differs from rev-vdW-DF2's by over 2 μB, so that energy may include the slab's own magnetism.", "In rev-vdW-DF2 1 of 2 starts of SiH3SiHSiH3* didn't stay as they were. The lowest of those became SiH2* + SiHSi* + 4 H*, 5.54 eV below the given state, which may be short-lived."]}, "run_times": ["a search for a fragment's layers with the learned potential PET-MAD (104 atoms): 3,936 s on 16 vCPUs (AMD EPYC).", "anneals by molecular dynamics, and relaxations with a learned potential, and not DFT (96 atoms): 111 s on one shared H100.", "relaxations with a learned potential, and not DFT, 2 runs (96 to 106 atoms): 1 to 38 s each on one shared H100.", "rev-vdW-DF2 relaxation of a slab in our DFT code, 6 runs (96 to 106 atoms): 233 to 1,290 s each on 16 vCPUs (AMD EPYC, Intel Xeon).", "rev-vdW-DF2 single point on a slab in our DFT code, with a search for lower electronic states, 3 runs (96 atoms): 186 to 1,286 s each on 16 vCPUs (AMD EPYC).", "a search for a fragment's poses with the learned potential PET-MAD (106 atoms): 1,042 s on 16 vCPUs (AMD EPYC).", "r²SCAN+rVV10 single point on a slab in our DFT code, with a search for lower electronic states (96 atoms): 538 s on 16 vCPUs (AMD EPYC).", "optB88-vdW single point on a slab in our DFT code, with a search for lower electronic states (96 atoms): 367 s on 16 vCPUs (AMD EPYC).", "RPBE single point on a slab in our DFT code, with a search for lower electronic states (96 atoms): 251 s on 16 vCPUs (AMD EPYC).", "rev-vdW-DF2 single point on a slab in our DFT code, with a search for lower electronic states (106 atoms): 756 s on 32 vCPUs (AMD EPYC).", "rev-vdW-DF2 force constants of an adsorbate by finite differences in our DFT code, 2 runs (106 atoms): 1,194 to 1,949 s each on 16 vCPUs (Intel Xeon).", "r²SCAN+rVV10 single point on a slab in our DFT code, with a search for lower electronic states (106 atoms): 1,201 s on 32 vCPUs (Intel Xeon).", "optB88-vdW single point on a slab in our DFT code, with a search for lower electronic states (106 atoms): 205 s on 32 vCPUs (AMD EPYC).", "RPBE single point on a slab in our DFT code, with a search for lower electronic states (106 atoms): 158 s on 32 vCPUs (AMD EPYC)."]}